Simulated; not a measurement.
{"formula": "ScGe", "space_group": "Immm", "property": "electric field gradients and quadrupole couplings", "method": {"name": "r²SCAN", "program": "dft", "known_error": "In our tests on 74 crystals, 83 quadrupole couplings of various elements lay typically 10% from the measured ones, and within 25% four times in five, though small ones can be far off."}, "notes": ["The gradients are for atoms at rest. Vzz is the tensor's principal value of largest size. A coupling is the size of eQVzz/h, for the isotope's tabulated quadrupole moment Q (Stone, IAEA, INDC(NDS)-0833, 2021). A site's number counts its element's sites in the structure's order."], "caution": "Some of these results are doubtful; see the notes after them.", "values": {"sites": {"Sc1": {"Vzz_1e21_V_per_m2": 0.92, "asymmetry": 0.59, "Vzz_axis": "along a", "isotope": "45Sc", "quadrupole_coupling_size_MHz": 4.91, "highest_NQR_line_MHz": 1.01}, "Sc2": {"Vzz_1e21_V_per_m2": 1.47, "asymmetry": 0.22, "Vzz_axis": "along c (towards a neighbouring Ge)", "isotope": "45Sc", "quadrupole_coupling_size_MHz": 7.81, "highest_NQR_line_MHz": 1.67}, "Ge1": {"Vzz_1e21_V_per_m2": -16.4, "asymmetry": 0.71, "isotope": "73Ge", "quadrupole_coupling_size_MHz": 77.8, "highest_NQR_line_MHz": 12.4}, "Ge2": {"Vzz_1e21_V_per_m2": -6.19, "asymmetry": 0.3, "isotope": "73Ge", "quadrupole_coupling_size_MHz": 29.3, "highest_NQR_line_MHz": 4.85}}}, "structure": {"cell": {"a": 3.942, "b": 3.939, "c": 14.906}, "sites": [["Sc", "2a", 0, 0, 0], ["Sc", "4j", 0.5, 0, 0.1746], ["Ge", "2c", 0.5, 0.5, 0], ["Ge", "4j", 0.5, 0, 0.3586]], "relaxed_in": "r²SCAN", "starting_structure": "a calculated one from the Alexandria database"}, "ground_state": {"method": "r²SCAN", "program": "dft", "energy_above_hull_meV_per_atom": 112, "magnetic_order": "none"}, "notes_on_the_results": {"notes": ["At Ge1 and Ge2, a coarser mesh of k-points may change the gradient by up to a quarter, or by 0.04 × 10²¹ V/m² where it is small.", "The remaining notes are on the crystal's structure and ground state.", "The crystal lies 112 meV per atom above another structure of this formula, one from the Materials Project in space group Cmcm."]}, "run_times": {"this_property": ["r²SCAN single point with electric field gradients, 2 runs (6 atoms): 14 s (1,728 k-points) and 35 s (3,456 k-points) on 16 vCPUs (Intel Xeon)."]}}